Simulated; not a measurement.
{"formula": "Hf3Ru2Cu", "space_group": "P4/mmm", "property": "Mössbauer parameters", "of": {"nucleus": "99Ru"}, "method": {"name": "r²SCAN", "program": "dft", "known_error": "In our tests its isomer shifts missed 11 measured ones by 0.06 mm/s on average, of a range of 1.9."}, "notes": ["The parameters are for atoms at rest. Velocities are for the γ ray of 89.4 keV. The coupling is eQVzz, for the excited level's tabulated quadrupole moment Q of +231 mb (Stone, IAEA, INDC(NDS)-0833, 2021).", "The isomer shift is against Ru metal, from the density at the nucleus by a straight line that is fitted to the measured shifts of 11 sites. Four of those are complex ions, which we calculated in salts of our own choice. We haven't compared this nucleus's calculated couplings with measured ones.", "Spin–orbit coupling is left out, which can move the gradients at and beside Hf. In our tests it moved some heavy elements' by next to nothing, and Bi's in Bi₂Se₃ by over half."], "caution": "Some of these results are doubtful; see the notes after them.", "values": {"sites": {"Ru": {"isomer_shift_mm_per_s": -0.03, "quadrupole_coupling_mm_per_s": 0.03}}}, "structure": {"cell": {"a": 3.211, "c": 9.794}, "sites": [["Hf", "1a", 0, 0, 0], ["Hf", "2g", 0, 0, 0.3324], ["Ru", "2h", 0.5, 0.5, 0.1672], ["Cu", "1d", 0.5, 0.5, 0.5]], "relaxed_in": "r²SCAN", "starting_structure": "a calculated one from the Alexandria database"}, "ground_state": {"method": "r²SCAN", "program": "dft", "energy_above_hull_meV_per_atom": 34, "magnetic_order": "none"}, "notes_on_the_results": {"notes": ["At Ru, a coarser mesh of k-points changes the quadrupole coupling by 0.01 mm/s.", "So its gradient, in 10²¹ V/m², isn't given as a value: Vzz = +0.38 along c and η = 0.", "By Löwdin's projections, Ru's d orbitals hold 7.41 electrons, and dxy + dx²−y² − (dxz + dyz)/2 − dz² is −0.03, with z along the axis of Vzz. These counts move charge from anions to cations, so they compare only between sites with like neighbours, and to about 0.03 electron. A positive imbalance makes Vzz more positive, but uneven p orbitals, which aren't counted, often outweigh it."]}, "run_times": {"this_property": ["r²SCAN single point with electric field gradients (6 atoms, 3,888 k-points): 18 s on 16 vCPUs (AMD EPYC).", "r²SCAN single point with electric field gradients (6 atoms, 1,800 k-points): 29 s on 4 vCPUs (AMD EPYC).", "r²SCAN single point (6 atoms, 864 k-points): 26 s on 4 vCPUs (AMD EPYC).", "Together these used 8.5 vCPU-minutes."]}}